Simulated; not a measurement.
{"formula": "Pt7Ge2Sb", "space_group": "I4/mmm", "property": "relaxed structure and formation energy", "method": {"name": "r²SCAN", "program": "our DFT code", "known_error": "On alloys and other crystals with few anions or none in our tests, it missed measured formation enthalpies by 0.05 eV per atom and volumes by 1.5% on average. Its competing phases and elements may have used any of our builds. Put on one zero, their energies agreed within 0.13 meV per atom in nine of ten, but about one magnetic run in fifty ended in another state."}, "notes": ["A learned potential took the relaxation's first steps, and DFT finished it. No distortion of lower symmetry was looked for, except any that an order of spins or orbitals brings, so the crystal may be unstable against one.", "The values with spin–orbit coupling rest on a further run, with no atom moved. All the others leave it out. In our tests on six compounds, our DFT code and VASP differed by 0.01 eV per atom on average in the coupling's effect on the formation energy.", "The hull is built from a list of measured and predicted phases of these elements, in the same method. Most of those were relaxed by a learned potential and then loosely by DFT, which in a few left the potential's cell as it was.", "In our tests the cohesive energies of 22 transition metals missed by 0.4 eV per atom on average, and a compound carries its elements' errors in proportion.", "The states at the Fermi level are averaged over about 0.1 eV.", "A label such as Pt1 counts that element's sites, in the structure's order.", "The formation energy is relative to fcc Pt, diamond Ge and rhombohedral Sb.", "Our list of phases has no other structure of this formula, so none was compared."], "values": {"formation_energy_eV_per_atom": -0.326, "energy_above_hull_meV_per_atom": 36, "cohesive_energy_eV_per_atom": 5.33, "band_gap_eV": 0.0, "states_at_fermi_level_per_eV_per_atom": 0.29, "unenhanced_sommerfeld_coefficient_mJ_per_K2_per_mol_of_atoms": 0.67, "density_g_per_cm3": 16.33, "volume_Å3_per_atom": 16.6, "magnetic_order": "none", "formation_energy_with_spin_orbit_eV_per_atom": -0.278, "band_gap_with_spin_orbit_eV": 0.0, "states_at_fermi_level_with_spin_orbit_per_eV_per_atom": 0.26, "dimensions_of_bonding": 3, "is_polar": false, "nearest_neighbours_Å": {"Pt–Ge": 2.52, "Pt–Sb": 2.81}, "neighbours": {"Pt1": "4 Sb at 2.81 Å and 8 Pt at 2.91 Å [cuboctahedron]", "Pt2": "4 Ge at 2.53 Å and 6 Pt (4 at 2.81 and 2 at 3.11 Å)", "Pt3": "2 Ge at 2.52 Å (104° apart), 7 Pt (4 at 2.81, 2 at 2.91 and 1 at 3.11 Å) and 2 Sb at 2.91 Å", "Ge": "8 Pt (4 at 2.52 and 4 at 2.53 Å) [cube]", "Sb": "12 Pt (4 at 2.81 and 8 at 2.91 Å) [cuboctahedron]"}, "shortest_distances_of_other_pairs_Å": {"Ge–Ge": 3.98, "Sb–Sb": 3.98}, "lowest_mixture_of_other_formulas": [{"formula": "Pt2Ge", "space_group": "I4/mmm", "share_of_atoms": 0.6, "formation_energy_eV_per_atom": -0.428, "structure_is_by_analogy": true}, {"formula": "Pt5Sb2", "space_group": "Cmcm", "share_of_atoms": 0.35, "formation_energy_eV_per_atom": -0.302, "structure_is_by_analogy": true}, {"formula": "Pt", "share_of_atoms": 0.05}], "energy_above_that_mixture_meV_per_atom": 36}, "structure": {"cell": {"a": 3.98, "c": 20.964}, "sites": [["Pt", "2a", 0, 0, 0], ["Pt", "4d", 0, 0.5, 0.25], ["Pt", "8g", 0, 0.5, 0.1016], ["Ge", "4e", 0, 0, 0.1755], ["Sb", "2b", 0, 0, 0.5]], "relaxed_in": "r²SCAN", "before_relaxation": {"source": "a calculated one from the Alexandria database", "space_group": "I4/mmm", "cell": {"a": 4.009, "c": 21.243}, "sites": [["Pt", "2a", 0, 0, 0], ["Pt", "4d", 0, 0.5, 0.25], ["Pt", "8g", 0, 0.5, 0.1013], ["Ge", "4e", 0, 0, 0.175], ["Sb", "2b", 0, 0, 0.5]]}}, "notes_on_the_results": {"notes": ["No lower state came from starting with parallel spins."]}, "run_times": {"relaxation_and_ground_state": ["The learned potential PET-MAD, first guess at the structure, which DFT may not use (10 atoms): 10 s on 4 vCPUs (Intel Xeon).", "Our DFT code, r²SCAN single point, 5 runs (10 atoms): from 9 s (243 k-points, light settings) to 20 s (675 k-points) on 4 vCPUs (Intel Xeon), summing to 68 s.", "Our DFT code, r²SCAN relaxation (10 atoms, 256 k-points, 5 steps): 8 s on 16 vCPUs (AMD EPYC).", "Our DFT code, r²SCAN single point with band energies (10 atoms, 256 k-points, bands at 157 k-points): 8 s on 16 vCPUs (AMD EPYC).", "Our DFT code, r²SCAN single point with density of states (10 atoms, 144 k-points, 1,152-point k-mesh for the density of states): 11 s on 4 vCPUs (AMD EPYC).", "Our DFT code, r²SCAN+SOC single point with density of states (10 atoms, 144 k-points, 1,152-point k-mesh for the density of states): 23 s on 16 vCPUs (AMD EPYC).", "Together these used 16 vCPU-minutes."]}}